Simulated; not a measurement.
{"formula": "Mn2Co2NiIrAl2", "space_group": "P-4m2", "property": "plasma frequency and Fermi velocity", "method": {"name": "r²SCAN", "program": "The DFT code and BoltzTraP2 26.3.1", "known_error": "In our tests on 28 metals, its plasma frequencies missed the measured ones by 13% in the median and were mostly too high, most of all in the magnets Fe and FeSn, at 1.7 and 2.6 times the measured."}, "notes": ["BoltzTraP2 interpolated the bands from 205 irreducible k-points. The sums over the Fermi surface are at 300 K, without spin–orbit coupling. The plasma frequency is Drude's, unscreened. All electrons are taken to have one mean free path λ, which isn't calculated. Correlations that make electrons heavier are left out.", "These are the figures of the magnetic order that is given, and can change much with that order.", "The remaining notes are on the crystal's structure and ground state.", "r²SCAN puts the magnetic metals Cr, Fe and Co too low in energy beside many of their compounds, so one that has been made can seem unstable, most of all where that element is among its competing phases.", "r²SCAN can give a metal moments that are too large, or that the real one lacks, and can choose the wrong order."], "structure": {"cell": {"a": 4.111, "c": 5.798}, "sites": [["Mn", "2g", 0, 0.5, 0.2415], ["Co", "1a", 0, 0, 0], ["Co", "1c", 0.5, 0.5, 0.5], ["Ni", "1b", 0.5, 0.5, 0], ["Ir", "1d", 0, 0, 0.5], ["Al", "2g", 0, 0.5, 0.7551]], "relaxed_in": "r²SCAN", "starting_structure": "a calculated one from the Open Quantum Materials Database"}, "values": {"plasma_frequency_eV": 3.45, "rms_fermi_velocity_1e5_m_per_s": 4.48, "resistivity_times_mean_free_path_1e-16_ohm_m2": 19.4, "lowest_plasma_frequency_eV": 3.16, "highest_plasma_frequency_eV": 3.59, "resistivity_times_mean_free_path_along_best_axis_1e-16_ohm_m2": 17.8, "resistivity_times_mean_free_path_along_worst_axis_1e-16_ohm_m2": 23.3, "spin_polarisation_of_current_percent": 89}, "ground_state": {"method": "r²SCAN", "program": "dft", "energy_above_hull_meV_per_atom": 17, "magnetic_order": "ferromagnetic"}, "notes_on_the_results": {"notes": ["The plasma frequency is 3.59 eV in the ab plane and 3.16 along c, with a root mean square of 3.45.", "The resistivity times λ is 17.8 × 10⁻¹⁶ Ω m² in the ab plane and 23.3 along c, with a harmonic mean of 19.4.", "The mean plasma frequency is 3.35 eV for the majority spin and 0.82 eV for the minority spin, which add in squares. In these sums the two spins have 0.23 and 0.05 states per eV and atom, with root-mean-square velocities of 4.82 and 2.48 × 10⁵ m/s. With one relaxation time, the current's spin polarisation is 89%, in favour of the majority spin."]}, "run_times": {"this_property": ["r²SCAN single point with band energies, 3 runs (8 atoms, 864 k-points, spin-polarised): from 15 s (bands at 205 k-points) to 41 s (bands at 320 k-points) on 16 vCPUs (AMD EPYC), summing to 72 s.", "BoltzTraP2, band interpolation and Boltzmann transport, 2 runs (8 atoms, 11 bands): 9 s (205 irreducible k-points) and 15 s (84 irreducible k-points) on 4 vCPUs (Intel Xeon).", "Together these used 21 vCPU-minutes."]}}